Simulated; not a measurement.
{"formula": "Bi", "space_group": "Cmce", "property": "plasma frequency and Fermi velocity", "method": {"name": "r²SCAN+rVV10", "program": "The DFT code and BoltzTraP2 26.3.1", "known_error": "In our tests on 28 metals, its plasma frequencies missed the measured ones by 13% in the median and were mostly too high, most of all in the magnets Fe and FeSn, at 1.7 and 2.6 times the measured."}, "notes": ["BoltzTraP2 interpolated the bands from 7176 irreducible k-points. The sums over the Fermi surface are at 300 K, without spin–orbit coupling. The plasma frequency is Drude's, unscreened. All electrons are taken to have one mean free path λ, which isn't calculated. Correlations that make electrons heavier are left out."], "caution": "The crystal's structure or ground state is in some doubt; see the notes after the results.", "values": {"plasma_frequency_eV": 6.0, "rms_fermi_velocity_1e5_m_per_s": 9.6, "resistivity_times_mean_free_path_1e-16_ohm_m2": 13.9, "lowest_plasma_frequency_eV": 5.64, "highest_plasma_frequency_eV": 6.51, "resistivity_times_mean_free_path_along_best_axis_1e-16_ohm_m2": 12.2, "resistivity_times_mean_free_path_along_worst_axis_1e-16_ohm_m2": 15.2}, "structure": {"cell": {"a": 11.598, "b": 6.644, "c": 6.58}, "sites": [["Bi", "8d", 0.1999, 0, 0], ["Bi", "8f", 0, 0.1873, 0.3422]], "relaxed_in": "r²SCAN+rVV10", "starting_structure": "a calculated one from the Materials Project"}, "ground_state": {"method": "r²SCAN+rVV10", "program": "dft", "energy_above_hull_meV_per_atom": 123, "magnetic_order": "none"}, "notes_on_the_results": {"notes": ["The plasma frequency is 6.51 eV along c, 5.82 along b and 5.64 along a, with a root mean square of 6.00.", "The resistivity times λ is 12.2 × 10⁻¹⁶ Ω m² along c, 14.6 along b and 15.2 along a, with a harmonic mean of 13.9.", "The remaining notes are on the crystal's structure and ground state.", "Started from a learned potential's guess instead, DFT relaxes the crystal into another form, with space group Fmmm and 33.08 Å³ per atom, which is 44 meV per atom lower.", "The crystal lies 123 meV per atom above another structure of this formula, a measured one (COD 9009658) in space group R-3m."]}, "run_times": {"this_property": ["r²SCAN+rVV10 single point with band energies, 15 runs (8 atoms, 180 k-points): from 5 s (bands at 60 k-points) to 44 s (bands at 1,794 k-points) on 16 vCPUs (AMD EPYC), summing to 5.3 min.", "BoltzTraP2, band interpolation and Boltzmann transport, 5 runs (8 atoms, 7 bands): from 6 s (60 irreducible k-points) to 42 s (2,552 irreducible k-points) on 4 vCPUs (Intel Xeon), summing to 88 s.", "BoltzTraP2, band interpolation and Boltzmann transport (8 atoms, 7 bands, 7,176 irreducible k-points): 3.0 min on 32 vCPUs (AMD EPYC).", "Together these used 3.1 vCPU-hours."]}}